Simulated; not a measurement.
{"series": "BH3* + Cl* → BH2* + HCl* on Mo(110)", "what_changes": "the layer that covers the face", "about": "These values are gathered from the members' own records, and the series may have further members that aren't given here. A pair of members is compared in the methods that have both. The methods disagree on it if two put it in opposite orders, each by more than any stated margin, and it's otherwise too close to tell if one is within that margin. Signs are counted likewise. A percentage is null where the mean size is within the margin. Agreement between methods doesn't show that they're right.", "quantities": [{"quantity": "the top above the reactants, in eV", "methods_and_checks": ["Plane-wave PAW DFT. rev-vdW-DF2 made the structures and vibrations, from starts that learned potentials proposed, and r²SCAN+rVV10, optB88-vdW and RPBE are single points on those structures. optB88-vdW is close kin to rev-vdW-DF2, so their agreement shows little. RPBE has no dispersion, so it binds large fragments too weakly, to the slab and to each other. A star marks what is adsorbed. Energies are electronic, with no zero-point energy unless they say so. PET-MAD ran with D3 dispersion. A covered cell keeps its whole layer, and no barrier to getting through that is counted. Against 15 barriers of small molecules on Ru, Rh, Ir and NiAl, derived from measurements (three are those of functionals that match molecular beams, one of them RPBE), the mean absolute error was 0.41 eV (46% of the mean size) in rev-vdW-DF2, 0.50 (55%) in r²SCAN+rVV10, 0.35 (39%) in optB88-vdW and 0.16 (18%) in RPBE. On average rev-vdW-DF2 put the 7 from the gas 0.56 eV (77%) too low, the 5 splittings on the surface 0.29 eV (31%) too low and the 3 recombinations 0.28 eV (22%) too high. In rev-vdW-DF2, 29 differences between them of over 0.2 eV (0.87 on average) were 58% off, and 86% had the right sign. So rev-vdW-DF2 missed our pass mark (0.2 eV and 25%, with differences under 50% off and 85% right in sign). RPBE met it. Trends between faces are barely tested. No measured case had a halogen, a precursor or a large ligand, or was on Mo or a silicide. That check is of clean faces. Among spectators only two values were checked, water's binding among O on Ru and CO's barrier to burning among O on Rh (with 0.44 of a layer, against the measured 0.5), and the mean absolute error was 0.18 eV (20% of the mean size) in rev-vdW-DF2, 0.33 (37%) in r²SCAN+rVV10, 0.18 (21%) in optB88-vdW and 0.27 (30%) in RPBE. These are too few for a pass."], "members": [{"member": "Cl*, 6 in the cell, or 5.3 a nm²", "note": "Its own record lists doubts. ", "rev-vdW-DF2": 2.04, "r²SCAN+rVV10": 2.11, "optB88-vdW": 2.11, "RPBE": 1.83}, {"member": "Cl*, 10 in the cell, or 8.9 a nm²", "note": "Its own record lists doubts. ", "rev-vdW-DF2": 1.16, "r²SCAN+rVV10": 1.42, "optB88-vdW": 1.14, "RPBE": 0.82}], "agreement": {"margin": 0.05, "all methods but RPBE": {"on_each_member's_sign": {"agree": 2, "disagree": 0}, "on_each_pair's_order": {"agree": 1, "disagree": 0}}, "all methods": {"on_each_member's_sign": {"agree": 2, "disagree": 0}, "on_each_pair's_order": {"agree": 1, "disagree": 0}}, "r²SCAN+rVV10 against rev-vdW-DF2": {"on_each_member's_sign": {"agree": 2, "disagree": 0}, "on_each_pair's_order": {"agree": 1, "disagree": 0}, "mean_difference": 0.165, "mean_absolute_difference_as_percent_of_the_mean_size": 10.3, "mean_absolute_difference_in_changes_between_members_as_percent_of_their_mean_size": 21.6}, "optB88-vdW against rev-vdW-DF2": {"on_each_member's_sign": {"agree": 2, "disagree": 0}, "on_each_pair's_order": {"agree": 1, "disagree": 0}, "mean_difference": 0.025, "mean_absolute_difference_as_percent_of_the_mean_size": 2.8, "mean_absolute_difference_in_changes_between_members_as_percent_of_their_mean_size": 10.2}, "RPBE against rev-vdW-DF2": {"on_each_member's_sign": {"agree": 2, "disagree": 0}, "on_each_pair's_order": {"agree": 1, "disagree": 0}, "mean_difference": -0.275, "mean_absolute_difference_as_percent_of_the_mean_size": 17.2, "mean_absolute_difference_in_changes_between_members_as_percent_of_their_mean_size": 14.8}}}]}